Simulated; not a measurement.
{"formula": "AgBi2ScS5", "space_group": "Cmc2_1", "property": "elastic stiffness", "method": {"name": "r²SCAN, from the stresses under strains of about 1% with the atoms relaxed, at 0 K", "program": "dft", "known_error": "In our tests of r²SCAN on semiconductors and insulators without moments, the bulk modulus was typically 6% from the measured one (167 crystals), and the shear modulus 4%, mostly too high (57)."}, "notes": ["The constants are the independent ones, in Voigt's notation, with x along a and y in the plane of a and b.", "The first three moduli are a polycrystal's, as Hill's means of Reuss's and Voigt's bounds, and they give the sound speeds and the Debye temperature. The hydrostatic bulk modulus is a single crystal's, in the limit of zero pressure. The minimum conductivity is Cahill's estimate of what vibrations alone would carry in the same solid fully disordered, at high temperature, and isn't the crystal's.", "An elastically stable crystal can still have unstable vibrations.", "The values leave out spin–orbit coupling.", "The remaining notes are on the crystal's structure and ground state.", "r²SCAN puts Cu's and Ag's filled d levels too high, so such a compound's gap is typically 0.6 to 1.1 eV too narrow, and can close.", "With spin–orbit coupling a gap in r²SCAN is usually too narrow, so it needn't be nearer the real one than the gap without."], "caution": "Some of these results are doubtful; see the notes after them.", "structure": {"cell": {"a": 3.892, "b": 16.383, "c": 13.454}, "sites": [["Ag", "4a", 0, 0.0633, 0], ["Bi", "4a", 0, 0.3775, 0.1939], ["Bi", "4a", 0, 0.3945, 0.7905], ["Sc", "4a", 0, 0.2858, 0.4385], ["S", "4a", 0, 0.0089, 0.6615], ["S", "4a", 0, 0.126, 0.4204], ["S", "4a", 0, 0.2152, 0.058], ["S", "4a", 0, 0.2287, 0.795], ["S", "4a", 0, 0.4371, 0.3769]], "relaxed_in": "r²SCAN", "starting_structure": "a calculated one from the Alexandria database"}, "values": {"bulk_modulus_GPa": 37.0, "shear_modulus_GPa": 13.0, "young_modulus_GPa": 34.9, "poisson_ratio": 0.34, "elastically_stable": true, "elastic_constants_GPa": {"C11": 87.2, "C12": 16.8, "C13": 28.1, "C22": 59.3, "C23": 35.4, "C33": 37.4, "C44": 16.5, "C55": 6.3, "C66": 24.7}, "density_g_per_cm3": 5.66, "hydrostatic_bulk_modulus_GPa": 35.7, "bulk_modulus_bounds_GPa": [35.7, 38.3], "shear_modulus_bounds_GPa": [9.6, 16.4], "universal_anisotropy_index": 3.6, "bulk_over_shear_modulus": 2.84, "young_moduli_along_x_y_z_GPa": [62.4, 24.3, 12.3], "linear_compressibilities_along_x_y_z_per_TPa": [4.31, 3.71, 20.0], "longitudinal_sound_speed_km_per_s": 3.1, "transverse_sound_speed_km_per_s": 1.52, "mean_sound_speed_km_per_s": 1.7, "debye_temperature_K": 176, "minimum_lattice_thermal_conductivity_W_per_m_K": 0.41}, "ground_state": {"method": "r²SCAN", "program": "dft", "energy_above_hull_meV_per_atom": 68, "magnetic_order": "none"}, "notes_on_the_results": {"notes": ["The crystal is so anisotropic that its polycrystal's shear modulus, and what follows from that, is only a rough guide."]}, "run_times": {"this_property": ["r²SCAN relaxation in a fixed cell for the elastic constants, 7 runs (18 atoms, 81 k-points): from 19 s (4 steps) to 2.7 min (8 steps) on 16 vCPUs, summing to 10 min."]}}